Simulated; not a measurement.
{"formula": "Sr2Pt4CuSb3", "space_group": "P-4m2", "property": "electric field gradients and quadrupole couplings", "method": {"name": "r²SCAN", "program": "dft", "known_error": "These runs use's own PAW data, which differ from the ground state's."}, "notes": ["The gradients are for atoms at rest. Vzz is the tensor's principal value of largest size. A coupling is the size of eQVzz/h, for the isotope's tabulated quadrupole moment Q (Stone, IAEA, INDC(NDS)-0833, 2021). A site's number counts its element's sites in the structure's order.", "Spin–orbit coupling is left out, which can move the gradients at and beside Pt and Sb. In our tests it moved some heavy elements' by next to nothing, and Bi's in Bi₂Se₃ by over half."], "caution": "Some of these results are doubtful; see the notes after them.", "structure": {"cell": {"a": 4.595, "c": 10.443}, "sites": [["Sr", "2g", 0, 0.5, 0.2557], ["Pt", "1a", 0, 0, 0], ["Pt", "1b", 0.5, 0.5, 0], ["Pt", "2g", 0, 0.5, 0.6189], ["Cu", "1c", 0.5, 0.5, 0.5], ["Sb", "1d", 0, 0, 0.5], ["Sb", "2g", 0, 0.5, 0.8682]], "relaxed_in": "r²SCAN", "starting_structure": "a calculated one from the Alexandria database"}, "values": {"sites": {"Sr": {"Vzz_1e21_V_per_m2": -0.31, "asymmetry": 0.13, "isotope": "87Sr", "quadrupole_coupling_size_MHz": 2.28, "highest_NQR_line_MHz": 0.38}, "Pt1": {"Vzz_1e21_V_per_m2": 1.99, "asymmetry": 0.0, "Vzz_axis": "along c"}, "Pt2": {"Vzz_1e21_V_per_m2": 1.21, "asymmetry": 0.0, "Vzz_axis": "along c"}, "Pt3": {"Vzz_1e21_V_per_m2": 17.4, "asymmetry": 0.63, "Vzz_axis": "at right angles to c"}, "Cu": {"Vzz_1e21_V_per_m2": 1.68, "asymmetry": 0.0, "isotope": "63Cu", "quadrupole_coupling_size_MHz": 8.95, "highest_NQR_line_MHz": 4.47}, "Sb1": {"Vzz_1e21_V_per_m2": -2.55, "asymmetry": 0.0, "isotope": "121Sb", "quadrupole_coupling_size_MHz": 33.5, "highest_NQR_line_MHz": 10.1}, "Sb2": {"Vzz_1e21_V_per_m2": -1.08, "asymmetry": 0.03, "isotope": "121Sb", "quadrupole_coupling_size_MHz": 14.2, "highest_NQR_line_MHz": 4.27}}}, "ground_state": {"method": "r²SCAN", "program": "dft", "energy_above_hull_meV_per_atom": 5, "magnetic_order": "none"}, "notes_on_the_results": {"notes": ["By Löwdin's projections in the DFT code, Pt1's d orbitals hold 9.15 electrons, and dxy + dx²−y² − (dxz + dyz)/2 − dz² is +0.01, with z along the axis of Vzz; Pt2's d orbitals hold 9.15 electrons, and dxy + dx²−y² − (dxz + dyz)/2 − dz² is +0.03, with z along the axis of Vzz; Pt3's d orbitals hold 9.16 electrons, and dxy + dx²−y² − (dxz + dyz)/2 − dz² is −0.10, with z along the axis of Vzz. These counts move charge from anions to cations, so they compare only between sites with like neighbours, and to about 0.03 electron. A positive imbalance makes Vzz more positive, but uneven p orbitals, which aren't counted, often outweigh it.", "The gradient at Pt1, Pt2 and Pt3 is what is left of large parts that cancel.", "At Sr, Cu, Sb1 and Sb2, a coarser mesh of k-points may change the gradient by up to a quarter, or by 0.04 × 10²¹ V/m² where it is small.", "We haven't compared a gradient at Pt1, Pt2 and Pt3 with measurement, so the known error doesn't cover it."]}, "run_times": {"this_property": ["r²SCAN single point with electric field gradients (10 atoms, 1,800 k-points): 3.2 min on 4 vCPUs (Intel Xeon).", "r²SCAN single point with electric field gradients on a coarser k-mesh as a check (10 atoms, 800 k-points): 2.3 min on 4 vCPUs (Intel Xeon).", "r²SCAN single point (10 atoms, 384 k-points): 49 s on 4 vCPUs (AMD EPYC).", "Together these used 25 vCPU-minutes."]}}